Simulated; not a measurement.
{"formula": "Ra3Sb2S8", "space_group": "P-3m1", "property": "spin–orbit splittings at the band edges", "method": {"name": "r²SCAN with spin–orbit coupling", "program": "dft", "known_error": "In our tests on 11 semiconductors with no atom heavier than tellurium, r²SCAN's split-off energies were typically 5% under the measured ones (in Carrier and Wei, arXiv:cond-mat/0403409), while its gaps are usually too narrow, and its spin splittings have had only one test against measurement (Sakano et al., arXiv:1205.3005)."}, "notes": ["The bands, and so the gap, were made self-consistent with spin–orbit coupling, with no atom moved.", "The crystal has an inversion, which with time reversal keeps every level twofold, so no band's spins are split.", "The remaining notes are on the crystal's structure and ground state.", "Nearly all the compounds of Ra from which the hull is built are copies of like elements' compounds, so a missing competing phase is likelier than usual.", "The gap in r²SCAN+rVV10 is typically 20 to 30% too narrow, by our tests."], "values": {"r²SCAN_gap_without_the_coupling_eV": 1.81, "r²SCAN_gap_with_the_coupling_eV": 1.81, "valence_top_at": "Γ", "conduction_bottom_at": "A", "valence_spin_splitting_meV": 0, "valence_spin_splitting_coefficient_α_eV_Å": 0, "conduction_spin_splitting_meV": 0, "conduction_spin_splitting_coefficient_α_eV_Å": 0}, "structure": {"cell": {"a": 6.97, "c": 9.173}, "sites": [["Ra", "1a", 0, 0, 0], ["Ra", "2d", "1/3", "2/3", 0.3807], ["Sb", "2d", "1/3", "2/3", 0.7925], ["S", "2d", "1/3", "2/3", 0.0437], ["S", "6i", 0.1581, 0.8419, 0.6871]], "relaxed_in": "r²SCAN+rVV10", "starting_structure": "a guess, made by putting other elements into another crystal's structure, with its cell estimated from like compounds, by learned potentials and a fit to DFT's volumes"}, "ground_state": {"method": "r²SCAN+rVV10", "program": "dft", "energy_above_hull_meV_per_atom": 30, "magnetic_order": "none"}, "notes_on_the_results": {"notes": ["Without the coupling, neither edge is a threefold level that lies clear of the other bands, so no split-off energy is given."]}, "run_times": {"this_property": ["r²SCAN single point, 2 runs (13 atoms): 16 s (36 k-points) and 28 s (108 k-points) on 4 vCPUs (Intel Xeon).", "r²SCAN single point with band energies, 2 runs (13 atoms, 36 k-points): 19 s (bands at 6 k-points) and 28 s (bands at 24 k-points) on 4 vCPUs (Intel Xeon).", "r²SCAN+SOC single point with band energies (13 atoms, 36 k-points, with a search for the band edges over many further k-points): 5.0 min on 16 vCPUs (Intel Xeon).", "Together these used 86 vCPU-minutes."]}}